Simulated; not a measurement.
{"step": "cyclo[CH(SiCl3)CHCHCHCH]* → cyclo[CH(SiCl2)CHCHCHCH]* + Cl*", "face": "CsCl-type RuSi(110)", "about": "Part of a network of reactions for the thermal atomic layer deposition of RuSi on itself. The slab was cut from the crystal at rev-vdW-DF2's lattice (a = 2.931 Å), and is 6.3 Å thick, with its lowest 50% of atoms held and Ru and Si outermost. In rev-vdW-DF2 it had the lowest surface energy of 8 endings of 5 low-index faces that aren't polar, each in its smallest cell, at chemical potentials midway between those of the film's equilibria with its two neighbouring solids. In rev-vdW-DF2's tests of this slab with Cl, CO and an adatom, a finer k-mesh than the energies' moved an energy of adsorption by up to 0.03 eV (1.5%), a wider cell (where the site was the same) by 0.02 eV (1.1%), and more held layers by 0.04 eV (2.2%), where the percentages are of those energies' mean size. The film is taken to be this form of the crystal, though it may grow in another, or be amorphous.", "method": "Plane-wave PAW DFT in our DFT code. rev-vdW-DF2 made the structures and vibrations, from starts that learned potentials proposed, and r²SCAN+rVV10, optB88-vdW and RPBE are single points on those structures. optB88-vdW is close kin to rev-vdW-DF2, so their agreement shows little, and RPBE has no dispersion, so it binds large fragments too weakly. A star marks what is adsorbed. Each fragment is alone in its cell on a clean face, where a film that grows is crowded and rough. Energies are electronic, with no zero-point energy unless they say so. The slab is Ru32Si32, with its lowest 32 atoms held, in a cell of 0.97 nm² by 25 Å, with a dipole correction. Its k-mesh is 2×2 shifted for structures and 3×3 for energies, which are extrapolated from a Gaussian smearing of 0.2 eV. Each energy had a search for lower electronic states. rev-vdW-DF2's also tested for a magnet, and the other methods have spin only where it found one. Wavenumbers are with the slab held still, so by the reduced mass the stretch of a bond to one of its atoms is too low, by up to about half where that atom is much the lighter. Reactants and products are each at their lowest found, and apart, from runs that aren't among those timed here. For a metal complex that any cycle doses, a whole silane, H2, O2, O3 and N2O, that is only among the forms in which it lands from the gas. Free molecules and solids were relaxed in rev-vdW-DF2 too, in cells and meshes of their own, and each method has one cutoff for them and the slab. Atoms count as bonded within 1.22 times the sum of their covalent radii plus 0.1 Å, and hollows of different stacking aren't told apart.", "search": "The learned potential PET-MAD began 18 scans and 40 guesses with the bonds half made, and refined the lowest, which it also tried at 24 other places. Another learned potential climbed from 32 copies of the lowest tops. DFT tried 3 of the lowest paths, and a lower one may exist. Moves between sites and conformers are taken to be faster than the step. One calculator jumped between all these structures, which is the likely cause of any warning on its trajectory's energy.", "known_errors": ["Against 15 barriers of small molecules on Ru, Rh, Ir and NiAl, derived from measurements (three are those of functionals that match molecular beams, one of them RPBE), the mean absolute error was 0.41 eV (46% of the mean size) in rev-vdW-DF2, 0.50 (55%) in r²SCAN+rVV10, 0.35 (39%) in optB88-vdW and 0.16 (18%) in RPBE. On average rev-vdW-DF2 put the 7 from the gas 0.56 eV (77%) too low, the 5 splittings on the surface 0.29 eV (31%) too low and the 3 recombinations 0.28 eV (22%) too high. In rev-vdW-DF2, 29 differences between them of over 0.2 eV (0.87 on average) were 58% off, and 86% had the right sign. So rev-vdW-DF2 missed our pass mark (0.2 eV and 25%, with differences under 50% off and 85% right in sign). RPBE met it. Trends between faces are barely tested. No measured case had a halogen, a precursor or a large ligand, or was on Mo or a silicide.", "A random 162 steps were searched again on PET-MAD alone, about three times as hard and from another seed. In rev-vdW-DF2 its top was over 0.1 eV lower (about 14% of a typical barrier) in 24, and that much higher in 11. Only 10 of the lower ones were converged saddles that lead to the products, and those were at most 0.5 eV lower.", "As a test of the program alone, VASP made r²SCAN+rVV10 single points on the same structures for 1099 steps of smaller fragments without spin. Its barriers differed from our DFT code's by a mean 0.004 eV (0.6% of their mean size), and by at most 0.03."], "outcome": "The top is a saddle that was converged on DFT's forces, with a negative curvature along its mode. DFT relaxations from its two sides gave the structures before and after it. Those could stop at 0.05 eV/Å, so either may be a shelf and no true minimum. It's the highest point of a path of several stages, not all of which DFT followed. The reactants are still whole on both sides of this saddle, so it only changes how they're bound. A further search went on from there towards the products, and its top lies 0.50 eV lower in rev-vdW-DF2.", "top_above_the_reactants_eV": {"rev-vdW-DF2": 1.49, "r²SCAN+rVV10": 1.58, "optB88-vdW": 1.49, "RPBE": 2.01, "range": "0.52 eV, 32% of their mean size (0.09 eV without RPBE)"}, "top_above_the_free_molecule_eV": {"rev-vdW-DF2": 0.05, "r²SCAN+rVV10": 0.03, "optB88-vdW": 0.13, "RPBE": 2.06, "range": "2.03 eV, 358% of their mean size (0.10 eV without RPBE)", "signs": "too near zero to tell"}, "reaction_energy_eV": {"rev-vdW-DF2": -0.78, "r²SCAN+rVV10": -0.76, "optB88-vdW": -0.66, "RPBE": -0.05, "range": "0.73 eV, 130% of their mean size (0.12 eV without RPBE)", "signs": "agree"}, "rates": {"about": "By transition-state theory, at kT/h over the highest in free energy of the top and the two sides, with no tunnelling, diffusion or count of equivalent paths. Where two fragments meet, a constant is per site, and is to be multiplied by both coverages. The adsorbate's atoms vibrate harmonically on a rigid slab, with imaginary modes and those under 50 cm⁻¹ raised to that, which understates the entropy of what is loosely bound.", "°C": [200, 300, 400], "forward": {"rev-vdW-DF2_zero_point_change_to_the_top_eV": -0.1, "rev-vdW-DF2_prefactor_over_the_top_at_300_°C_per_s": "6.7e+12", "log10_rate_constant_per_s": {"rev-vdW-DF2": [-2.1, 0.6, 2.4], "r²SCAN+rVV10": [-3.0, -0.2, 1.8], "optB88-vdW": [-2.1, 0.6, 2.5], "RPBE": [-7.7, -4.0, -1.5], "range": [5.6, 4.6, 4.0], "range_without_RPBE": [0.9, 0.8, 0.7]}}, "backward": {"rev-vdW-DF2_zero_point_change_to_the_top_eV": -0.06, "rev-vdW-DF2_prefactor_over_the_top_at_300_°C_per_s": "9.4e+12", "log10_rate_constant_per_s": {"rev-vdW-DF2": [-10.6, -6.4, -3.5], "r²SCAN+rVV10": [-11.3, -7.1, -4.1], "optB88-vdW": [-9.3, -5.4, -2.6], "RPBE": [-8.4, -4.6, -2.0], "range": [2.9, 2.5, 2.1], "range_without_RPBE": [2.0, 1.7, 1.5]}}, "from_the_gas": {"about": "Of an ideal gas that is trapped at every collision, and then either leaves or takes this step, on 15 sites a nm².", "collisions_per_site_and_s_at_10_Pa": [5700.0, 5200.0, 4800.0], "log10_chance_per_collision": {"rev-vdW-DF2": [-6.5, -6.4, -6.2], "r²SCAN+rVV10": [-6.4, -6.2, -6.1], "optB88-vdW": [-7.4, -7.1, -6.9], "RPBE": [-27.9, -24.0, -21.3], "range": [21.5, 17.8, 15.2], "range_without_RPBE": [1.0, 0.9, 0.8]}}}, "in_rev-vdW-DF2": {"apart": {"cyclo[CH(SiCl3)CHCHCHCH]*": "C to 1 Ru (×4)", "Cl*": "Cl to 2 Ru", "cyclo[CH(SiCl2)CHCHCHCH]*": "Cl to 1 Ru; Si to 1 Ru and 1 Si; C to 1 Ru (×4)"}, "along_the_path": {"before": {"eV_against_the_top_on_the_structures_mesh": -1.14, "parting_Cl1–Si2_Å": 2.05, "bonded": "C to 1 Ru (×2)"}, "top": {"eV_against_the_top_on_the_structures_mesh": 0.0, "parting_Cl1–Si2_Å": 2.23, "bonded": "Cl to 1 Ru (×2); H to 1 Ru; C to 1 Ru (×2)"}, "after": {"eV_against_the_top_on_the_structures_mesh": -0.43, "parting_Cl1–Si2_Å": 2.47, "bonded": "Cl to 1 Ru (×2); Si to 1 Si; H to 1 Ru; C to 1 Ru (×2)"}}, "at_the_top": {"bonds_to_the_slab_Å": {"Cl1–Ru(s)": [2.65], "Cl4–Ru(s)": [2.63], "H6–Ru(s)": [1.9], "C7–Ru(s)": [2.29], "C9–Ru(s)": [2.38]}, "own_bonds_Å": {"Cl1–Si2": 2.23, "Si2–Cl3": 2.08, "Si2–Cl4": 2.2, "Si2–C5": 1.9, "C5–H6": 1.17, "C5–C7": 1.53, "C7–C9": 1.42, "C9–C11": 1.46, "C5–C13": 1.49, "C11–C13": 1.36}, "bader_charge_e": -0.36, "bader_charges_e": {"Cl1": -0.65, "Si2": 2.39, "Cl3": -0.72, "Cl4": -0.66, "C5": -0.67, "C7": -0.15, "C9": -0.09, "C11": -0.02, "C13": -0.03}, "work_function_eV": {"clean": 5.14, "with_it": 4.69}, "d_band_centre_of_the_bonded_atoms_when_clean_eV": -1.33, "largest_move_of_a_slab_atom_Å": 0.23, "wavenumbers_cm-1": "115i 52 63 80 88 95 115 117 140 185 192 200 227 249 320 393 419 491 546 628 736 758 794 806 876 903 949 975 1007 1043 1083 1098 1186 1244 1336 1340 1500 2125 3024 3095 3104 3123", "structure_Å": "Cl1 0.00 0.00 2.51; Si2 1.36 -1.73 2.86; Cl3 1.08 -1.81 4.92; Cl4 1.20 -3.90 2.51; C5 3.18 -1.29 2.53; H6 3.34 -2.05 1.66; C7 3.52 0.14 2.08; H8 2.77 0.92 2.22; C9 4.88 0.38 2.44; H10 5.29 1.38 2.59; C11 5.37 -0.78 3.17; H12 6.38 -0.88 3.55; C13 4.37 -1.69 3.34; H14 4.47 -2.68 3.79; Ru(s) -0.50 0.46 -0.05; Ru(s) 1.27 -4.41 -0.08; Ru(s) 2.83 -1.96 -0.17; Ru(s) 4.60 0.35 0.07"}}, "notes": ["cyclo[CH(SiCl3)CHCHCHCH]* is taken as it lands from the gas, with no full bond from its Si to the slab. A form with one may be much lower, and may be the one in which it lands on another face."], "run_times": ["a search for a fragment's poses with the learned potential PET-MAD (78 atoms): 462 s on 16 vCPUs (AMD EPYC).", "a search for a step's saddles with the learned potential PET-MAD, 2 runs (78 atoms): 657 to 824 s each on 16 vCPUs (AMD EPYC).", "rev-vdW-DF2 search for a saddle and its ends in our DFT code, with the learned potential PET-MAD choosing the steps, 3 runs (78 atoms): 264 to 497 s each on 16 vCPUs (AMD EPYC).", "rev-vdW-DF2 relaxation of a slab in our DFT code (64 atoms): 22 s on 16 vCPUs (AMD EPYC).", "rev-vdW-DF2 single point on a slab in our DFT code, with a search for lower electronic states, 3 runs (64 to 78 atoms): 13 to 164 s each on 16 vCPUs (AMD EPYC).", "r²SCAN+rVV10 single point on a slab in our DFT code, with a search for lower electronic states, 2 runs (64 to 78 atoms): 79 to 95 s each on 16 vCPUs (AMD EPYC).", "optB88-vdW single point on a slab in our DFT code, with a search for lower electronic states, 2 runs (64 to 78 atoms): 22 to 57 s each on 16 vCPUs (AMD EPYC).", "RPBE single point on a slab in our DFT code, with a search for lower electronic states, 2 runs (64 to 78 atoms): 19 to 22 s each on 16 vCPUs (AMD EPYC).", "searches for saddles and their ends with a learned potential, and not DFT (78 atoms): 31 s on one shared H100.", "rev-vdW-DF2 force constants of an adsorbate by finite differences in our DFT code, 3 runs (78 atoms): 233 to 275 s each on 16 vCPUs (AMD EPYC)."]}